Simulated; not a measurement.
{"formula": "MgTi3V5O16", "space_group": "P1", "property": "effective masses", "method": {"name": "r²SCAN+U without spin–orbit coupling or phonons, as the bare bands' conductivity masses, averaged over each edge's carriers at 300 K", "program": "The DFT code and BoltzTraP2 26.3.1"}, "notes": ["A carrier's mass is the harmonic mean over directions.", "The distance to the next band is the least at one k-point, among the states within 0.1 eV of the edge.", "A density-of-states mass is that of one band with both spins which would hold as many carriers.", "The moments are held in their order, which a real crystal may have lost at 300 K. Another order, even of nearly the same energy, can halve or double a heavy mass.", "Values are capped at 50 mₑ. A heavier mass is only rough, and the interpolation's noise can make it far too light.", "These masses can depend strongly on the U, and with the same U two codes differed by a quarter in one of our tests. Real carriers in such a crystal may hop as small polarons, which are left out.", "Coordinates of k are in the reciprocal axes of the conventional cell.", "The remaining notes are on the crystal's structure and ground state.", "In our tests on oxides, the gap in r²SCAN with a U missed measured ones by 0.5 eV on average, and was about as often too wide as too narrow.", "r²SCAN+U can choose the wrong magnetic order, or give one to a crystal that really has none."], "caution": "Some of these results are doubtful; see the notes after them.", "structure": {"cell": {"a": 5.869, "b": 5.873, "c": 9.104, "alpha": 90.95, "beta": 89.69, "gamma": 119.61}, "sites": [["Mg", "1a", 0.0007, 0.0003, 0.0042], ["Ti", "1a", 0.3284, 0.161, 0.6688], ["Ti", "1a", 0.504, 0.5095, 0.17], ["Ti", "1a", 0.8081, 0.6731, 0.6619], ["V", "1a", 0.0014, 0.0165, 0.406], ["V", "1a", 0.3131, 0.6647, 0.8873], ["V", "1a", 0.5003, 0.0123, 0.1881], ["V", "1a", 0.8249, 0.1673, 0.6838], ["V", "1a", 0.9998, 0.5095, 0.19], ["O", "1a", 0.0018, 0.9935, 0.7923], ["O", "1a", 0.0159, 0.5081, 0.7907], ["O", "1a", 0.1371, 0.8581, 0.5476], ["O", "1a", 0.1374, 0.2855, 0.5524], ["O", "1a", 0.1889, 0.3775, 0.0481], ["O", "1a", 0.1913, 0.814, 0.0514], ["O", "1a", 0.3356, 0.1611, 0.2795], ["O", "1a", 0.3435, 0.6688, 0.2832], ["O", "1a", 0.4918, 0.9924, 0.786], ["O", "1a", 0.4935, 0.5116, 0.7852], ["O", "1a", 0.625, 0.8142, 0.0481], ["O", "1a", 0.6583, 0.339, 0.5728], ["O", "1a", 0.674, 0.3339, 0.0762], ["O", "1a", 0.7035, 0.8602, 0.5494], ["O", "1a", 0.8489, 0.6806, 0.2788], ["O", "1a", 0.8467, 0.1687, 0.2774]], "relaxed_in": "r²SCAN+U (U = 1.4 eV on Ti and 1 eV on V)", "starting_structure": "a calculated one from the Alexandria database"}, "values": {"electron_mass_mₑ": 5.2, "electron_masses_by_direction_mₑ": {"at 10° from b": 2.4, "at 10° from the normal to the bc plane": 6.2, "along c": "over 50"}, "electron_density_of_states_mass_mₑ": 3.9, "effective_density_of_conduction_states_at_300_K_per_cm3": 1.9e+20, "conduction_bottom_at": "zone-boundary point k = (0, 0, 0.5)", "distance_to_the_next_conduction_band_of_its_spin_eV": 0.2, "distance_to_the_conduction_bottom_of_the_other_spin_eV": 0.65, "hole_mass_mₑ": 7.8, "hole_masses_by_direction_mₑ": {"at 18° from a": 4.0, "at 19° from the normal to the ac plane": 11, "at 4° from the normal to the ab plane": 23}, "hole_density_of_states_mass_mₑ": 5.0, "effective_density_of_valence_states_at_300_K_per_cm3": 2.8e+20, "valence_top_at": "zone-boundary point k = (0.5, −0.5, 0.5)", "distance_to_the_next_valence_band_of_its_spin_eV": 0.06, "distance_to_the_valence_top_of_the_other_spin_eV": 2.23}, "ground_state": {"method": "r²SCAN+U", "program": "dft", "energy_above_hull_meV_per_atom": 80, "magnetic_order": "ferromagnetic"}, "notes_on_the_results": {"notes": ["Electrons, whose edge lies at the zone-boundary point k = (0, 0, 0.5): 2.42 mₑ at 10° from b, 6.19 at 10° from the normal to the bc plane and 180 along c, with a harmonic mean of 5.16. Their density-of-states mass, that of one band with both spins which would hold as many carriers as all their valleys do, is 3.89 mₑ. At the edge's own wavevector, the next band of its spin lies 0.32 eV higher. Among the states within 0.1 eV of the edge, that vertical distance falls to about 0.20 eV. The other spin's edge lies about 0.65 eV higher.", "The gap of these bands, 0.25 eV, is well under HSE06's, 1.04, but HSE06 can overstate the gaps of such compounds, so either may be the nearer.", "The real crystal may be a metal, without these band edges."], "on_the_method": {"known_error": "We have no test on magnets or on bands as narrow as its electrons' and holes', whose masses depend strongly on the functional and the U, and whose real carriers often hop as small polarons."}}, "run_times": {"this_property": ["r²SCAN+U single point with band energies, 5 runs (25 atoms, 168 k-points, spin-polarised): from 70 s (bands at 1 k-point) to 2.9 min (bands at 320 k-points) on 16 vCPUs (AMD EPYC), summing to 10 min.", "BoltzTraP2, band interpolation and Boltzmann transport (25 atoms, 8 bands, 359 irreducible k-points): 5 s on 4 vCPUs (AMD EPYC).", "Together these used 2.8 vCPU-hours."]}}